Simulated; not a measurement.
{"formula": "C5H6NO3P", "space_group": "Pna2_1", "property": "Bader charges", "method": {"name": "r²SCAN+rVV10, with Bader's analysis of the density", "program": "our DFT code", "known_error": "In our tests on over 100 crystals, our DFT code's and VASP's mean charges of an element differed by 0.01 e in the median, and by about 0.3 e at most, in perchlorates, where our DFT code's match a calculation with all the electrons."}, "notes": ["Sites are numbered by element in the order of the structure's list, and are given only where an element's atoms differ by 0.05 e or more.", "A Bader charge is not an oxidation state: in a salt it's usually smaller, and in an alloy it also counts how the atoms share the space.", "Our own script averages the atoms' charges, and gives any maximum of the density on a bond between two like atoms of a non-metal or metalloid to those atoms.", "The remaining notes are on the crystal's structure and ground state.", "In a crystal of molecules, the gap in r²SCAN+rVV10 was typically 35 to 45% narrower than by G₀W₀ in our tests."], "structure": {"cell": {"a": 7.343, "b": 10.804, "c": 7.684}, "sites": [["C", "4a", 0.1101, 0.2547, 0], ["C", "4a", 0.1427, 0.377, 0.0428], ["C", "4a", 0.2015, 0.1904, 0.2783], ["C", "4a", 0.2059, 0.4054, 0.2083], ["C", "4a", 0.2363, 0.311, 0.3294], ["H", "4a", 0.0204, 0.3519, 0.6329], ["H", "4a", 0.0594, 0.2253, 0.8742], ["H", "4a", 0.1058, 0.0709, 0.0851], ["H", "4a", 0.1171, 0.4478, 0.9468], ["H", "4a", 0.2153, 0.1124, 0.3653], ["H", "4a", 0.2328, 0.5013, 0.2418], ["P", "4a", 0.1925, 0.845, 0.0509], ["O", "4a", 0.0466, 0.9427, 0.0435], ["O", "4a", 0.1333, 0.4079, 0.6323], ["O", "4a", 0.149, 0.7242, 0.1387], ["N", "4a", 0.1399, 0.1658, 0.1179]], "relaxed_in": "r²SCAN+rVV10", "starting_structure": "a measured one from the Crystallography Open Database"}, "values": {"mean_charges_e": {"C": 0.09, "H": 0.3, "P": 3.7, "O": -1.51, "N": -1.39}, "charges_of_unlike_sites_e": {"C1": 0.49, "C2": 0.03, "C3": 0.5, "C4": -0.01, "C5": -0.57, "H1": 0.67, "H2": 0.16, "H3": 0.58, "H4": 0.11, "H5": 0.15, "H6": 0.13, "O1": -1.52, "O2": -1.48, "O3": -1.54}, "mean_basin_volumes_Å3": {"C": 10.7, "H": 4.4, "P": 3.4, "O": 18.2, "N": 13.6}}, "ground_state": {"method": "r²SCAN+rVV10", "program": "our DFT code", "energy_above_hull_meV_per_atom": 186, "magnetic_order": "none"}, "notes_on_the_results": {"notes": ["The remaining notes are on the crystal's structure and ground state.", "Its volume ends 5% smaller than in the measured structure from which it began. The calculation leaves out thermal and zero-point expansion."]}, "run_times": {"this_property": ["Our DFT code, r²SCAN+rVV10 single point with Bader charges (64 atoms, 72 k-points): 70 s on 16 vCPUs (Intel Xeon)."]}}